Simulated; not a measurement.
{"formula": "Co3S4", "space_group": "C2/m", "property": "relaxed structure and formation energy", "method": {"name": "r²SCAN", "program": "dft", "known_error": "On compounds other than oxides and halides in our tests, it missed measured formation enthalpies by 0.06 eV per atom and volumes by 1.6% on average. Its competing phases and elements may have used any of our builds. Put on one zero, their energies agreed within 0.13 meV per atom in nine of ten, but about one magnetic run in fifty ended in another state."}, "notes": ["A learned potential took the relaxation's first steps, and DFT finished it. No distortion of lower symmetry was looked for, except any that an order of spins or orbitals brings, so the crystal may be unstable against one.", "The hull is built from a list of measured and predicted phases of these elements, in the same method. Most of those were relaxed by a learned potential and then loosely by DFT, which in a few left the potential's cell as it was.", "In our tests the cohesive energies of 22 transition metals missed by 0.4 eV per atom on average, and a compound carries its elements' errors in proportion.", "A label such as Co1 counts that element's sites, in the structure's order.", "Its gap is called direct or indirect in the zone of the magnetic cell, which is twice as large as the crystal's primitive cell and folds its bands.", "r²SCAN's large moments can open a gap in a chalcogenide or pnictide of Fe, Co or Ni that is really a metal, as FeSe is, though a real gap may also be over twice as wide.", "r²SCAN can choose the wrong magnetic order, or give one to a crystal that really has none."], "structure": {"cell": {"a": 11.992, "b": 3.363, "c": 5.825, "beta": 119.85}, "sites": [["Co", "2a", 0, 0, 0], ["Co", "4i", 0.2578, 0, 0.2679], ["S", "4i", 0.1356, 0, 0.4599], ["S", "4i", 0.3608, 0, 0.0252]], "relaxed_in": "r²SCAN", "before_relaxation": {"source": "a calculated one from the Alexandria database", "space_group": "C2/m", "cell": {"a": 11.333, "b": 3.32, "c": 5.757, "beta": 117.79}, "sites": [["Co", "2a", 0, 0, 0], ["Co", "4i", 0.2704, 0, 0.2923], ["S", "4i", 0.1211, 0, 0.4476], ["S", "4i", 0.3654, 0, 0.0206]]}}, "values": {"formation_energy_eV_per_atom": -0.476, "energy_above_hull_meV_per_atom": 65, "cohesive_energy_eV_per_atom": 4.19, "band_gap_eV": 0.24, "gap_is_direct": false, "least_direct_gap_eV": 0.31, "density_g_per_cm3": 4.97, "volume_Å3_per_atom": 14.55, "magnetic_order": "antiferromagnetic", "kind_of_order_is_decided_in_this_method": true, "net_moment_μB_per_formula_unit": 0.0, "dimensions_of_bonding": 3, "is_polar": false, "nearest_neighbours_Å": {"Co–S": 2.23}, "neighbours": {"Co1": "6 S (2 at 2.34 and 4 at 2.42 Å) and 2 Co at 2.68 Å [CoS₆ octahedron]", "Co2": "6 S at 2.23 to 2.31 Å and 1 Co at 2.68 Å [CoS₆ octahedron, angles 82 to 98°]", "S1": "4 Co (2 at 2.23, 1 at 2.24 and 1 at 2.34 Å)", "S2": "5 Co (1 at 2.29, 2 at 2.31 and 2 at 2.42 Å)"}, "lowest_mixture_of_other_formulas": [{"formula": "Co2S3", "space_group": "R-3c", "share_of_atoms": 0.714, "formation_energy_eV_per_atom": -0.493, "structure_is_from": "the Materials Project"}, {"formula": "CoS", "space_group": "F-43m", "share_of_atoms": 0.286, "formation_energy_eV_per_atom": -0.51, "structure_is_from": "our own calculations"}], "energy_above_that_mixture_meV_per_atom": 22}, "measured": ["Measured on Co3S4 (linneite, cubic, Fd-3m): density 4.86 g/cm³.", "Measured on Co3S4 (phase not stated): density 4.86 g/cm³ (cubic).", "Measured on Co3S4 (Fd-3m): formation enthalpy -359.2 kJ/mol, or -0.5318 eV/atom (298 K).", "Measured on Co3S4 (Fd-3m): formation enthalpy -360 kJ/mol (298 K, thermochemical tables).", "Measured on Co3S4 (Fd-3m): volume 14.91 Å³/atom (diffraction)."], "notes_on_the_results": {"notes": ["Through its 6 S, Co1 shares faces with 2 Co, edges with 2 Co, and corners with 12 Co (Co–S–Co 129 to 130°). Through its 6 S, Co2 shares a face with 1 Co, edges with 6 Co, and corners with 6 Co (Co–S–Co 129 to 130°).", "The formation energy is relative to ferromagnetic fcc Co (lower in r²SCAN than its usual form) and orthorhombic S₈.", "The crystal lies 65 meV per atom above another structure of this formula, a measured one (COD 1011005) in space group Fd-3m. That structure has a formation energy of −0.541 eV per atom and 15.1 Å³ per atom, and is listed with 14 atoms in its primitive cell. On its own mesh of k-points, that structure's gap is 0.5 eV in r²SCAN (a full calculation may find another magnetic order, and a gap that differs by about 1 eV)."]}, "run_times": {"relaxation_and_ground_state": ["The learned potential PET-OMat, first guess at the structure, which DFT may not use (7 atoms): 12 s on 4 vCPUs (AMD EPYC).", "r²SCAN single point, 5 runs (7 atoms): from 9 s (96 k-points, spin-polarised) to 38 s (384 k-points, spin-polarised, light settings) on 4 vCPUs, summing to 1.9 min.", "r²SCAN single point, 35 runs (spin-polarised): from 6 s (7 atoms, 480 k-points, light settings) to 29 s (28 atoms, 120 k-points, light settings) on 16 vCPUs, summing to 8.0 min.", "r²SCAN relaxation, 5 runs (spin-polarised): from 11 s (7 atoms, 324 k-points, 7 steps) to 43 s (7 atoms, 480 k-points, 10 steps) on 16 vCPUs, summing to 2.4 min.", "r²SCAN single point with band energies, 2 runs (14 atoms, 240 k-points, spin-polarised): 17 s (bands at 30 k-points) and 42 s (bands at 324 k-points) on 16 vCPUs (AMD EPYC).", "Together these used 3.2 vCPU-hours."]}}